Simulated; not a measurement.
{"formula": "FrAmO2(NO3)3", "space_group": "R-3c", "property": "relaxed structure and formation energy", "method": {"name": "r²SCAN", "program": "dft", "known_error": "On compounds of Pa to Cm in our tests, with or without rVV10, it missed over 50 measured formation enthalpies by 0.07 to 0.08 eV per atom and 147 volumes by 2.2% on average."}, "notes": ["DFT took every step of the relaxation. No distortion of lower symmetry was looked for, except any that an order of spins or orbitals brings, so the crystal may be unstable against one.", "The values with spin–orbit coupling rest on a further run, with no atom moved and the spins started along c. All the others leave it out. With Pa to Cm we haven't tested the coupling's effect on the formation energy against measurement, and it can differ much between functionals and between programs.", "The hull is built from a list of measured and predicted phases of these elements, in the same method. Most of those were relaxed by a learned potential and then loosely by DFT, which in a few left the potential's cell as it was.", "The density takes Am's mass number as 243.", "A label such as O1 counts that element's sites, in the structure's order.", "Our list of phases has no other structure of this formula, so none was compared.", "Nearly all the compounds of Am and Fr from which the hull is built are copies of like elements' compounds, so a missing competing phase is likelier than usual.", "A partly filled 5f shell has several states in r²SCAN, and a calculation can end in one that is up to 0.1 eV per atom above the lowest, with another gap and another ranking of the magnetic orders. In our tests against measurement, r²SCAN bound trivalent americium too weakly, by about 0.8 eV for each Am atom, and tetravalent by 0.4. So it can make americium divalent where it really isn't.", "The moments on americium are the spins alone, without the orbital moment. In trivalent americium, the usual kind, the orbital moment cancels the spin, so americium may really have no moment.", "Francium and americium have no stable isotopes, so this crystal is radioactive.", "With spin–orbit coupling a gap in r²SCAN is usually too narrow, so it needn't be nearer the real one than the gap without.", "r²SCAN can choose the wrong magnetic order, or give one to a crystal that really has none."], "caution": "Some of these results are doubtful; see the notes after them.", "values": {"formation_energy_eV_per_atom": -1.053, "energy_above_hull_meV_per_atom": 0, "band_gap_eV": 2.35, "gap_is_direct": false, "least_direct_gap_eV": 2.36, "density_g_per_cm3": 4.21, "volume_Å3_per_atom": 16.85, "magnetic_order": "ferromagnetic", "kind_of_order_is_decided_in_this_method": false, "net_moment_μB_per_formula_unit": 3.0, "formation_energy_with_spin_orbit_eV_per_atom": -1.083, "band_gap_with_spin_orbit_eV": 2.05, "dimensions_of_bonding": 3, "is_polar": false, "nearest_neighbours_Å": {"N–O": 1.22, "Am–O": 1.72, "Fr–O": 3.26}, "neighbours": {"Fr": "14 O (2 at 3.26, 6 at 3.33 and 6 at 3.53 Å)", "Am": "8 O (2 at 1.72 and 6 at 2.46 Å, the nearest two 180° apart) [distorted AmO₈ hexagonal bipyramid]", "N": "3 O (1 at 1.22 and 2 at 1.27 Å)", "O1": "1 Am at 1.72 Å and 1 Fr at 3.26 Å", "O2": "1 N at 1.22 Å and 2 Fr at 3.33 Å", "O3": "1 N at 1.27 Å, 1 Am at 2.46 Å and 1 Fr at 3.53 Å"}, "shortest_distances_of_other_pairs_Å": {"Fr–N": 3.79}, "lowest_mixture_of_other_formulas": [{"formula": "Fr2AmO2(NO3)4", "space_group": "P2_1/c", "share_of_atoms": 0.656, "formation_energy_eV_per_atom": -1.042, "structure_is_by_analogy": true}, {"formula": "Am(NO3)3", "space_group": "P2_1/c", "share_of_atoms": 0.271, "formation_energy_eV_per_atom": -0.911, "structure_is_by_analogy": true}, {"formula": "O2", "space_group": "C2/m", "share_of_atoms": 0.042, "formation_energy_eV_per_atom": -0.028, "structure_is_from": "the Materials Project"}, {"formula": "AmO2", "space_group": "Fm-3m", "share_of_atoms": 0.031, "formation_energy_eV_per_atom": -3.092}], "energy_above_that_mixture_meV_per_atom": -24}, "structure": {"cell": {"a": 9.685, "c": 19.919}, "sites": [["Fr", "6b", 0, 0, 0], ["Am", "6a", 0, 0, 0.25], ["N", "18e", 0.2982, 0, 0.25], ["O", "12c", 0, 0, 0.1634], ["O", "18e", 0.4237, 0, 0.25], ["O", "36f", 0.0409, 0.5024, 0.9134]], "relaxed_in": "r²SCAN", "before_relaxation": {"source": "a guess, made by putting other elements into another crystal's structure, with its cell estimated from like compounds, by learned potentials and a fit to DFT's volumes", "space_group": "R-3c", "cell": {"a": 9.896, "c": 20.007}, "sites": [["Fr", "6b", 0, 0, 0], ["Am", "6a", 0, 0, 0.25], ["N", "18e", 0.2957, 0, 0.25], ["O", "12c", 0, 0, 0.1603], ["O", "18e", 0.4194, 0, 0.25], ["O", "36f", 0.0443, 0.5041, 0.9117]]}}, "notes_on_the_results": {"notes": ["The lowest orders that were compared lie within 1 meV per magnetic atom of each other, so in this method the crystal would order only below about 10 K, if at all, unless other pairs of spins couple more strongly.", "Through its 8 O, Am shares edges with 3 N. Through its 3 O, N shares an edge with 1 Am. That count leaves out Fr.", "The formation energy is relative to bcc Fr (a calculated form, as the solid has never been made), distorted double hcp Am (antiferromagnetic in r²SCAN, unlike the real metal), N₂ molecules and O₂ molecules.", "The relaxed crystal is itself among the listed phases, one built by analogy with a form of CsUN₃O₁₁.", "The magnetic order is undecided, since the lowest states are too close to rank with confidence.", "The band gap is indirect, from Γ to the zone-boundary point k = (0, 0.5, 1). Both edges of the gap belong to the majority spin. The least direct gap within one spin lies at a point near k = (0, 0.35, 0.19). r²SCAN puts the filled 5f levels of americium too high and the empty ones too low, so the real gap may be much wider than r²SCAN's, as it was by 1.5 to 2 eV in our tests of three dioxides. Here k is in the reciprocal axes of the conventional cell."]}, "run_times": {"relaxation_and_ground_state": ["r²SCAN single point, 13 runs (spin-polarised): from 31 s (32 atoms, 3×3×3 k-mesh) to 4.4 min (64 atoms, 48 k-points) on 16 vCPUs (Intel Xeon), summing to 26 min.", "r²SCAN single point, 4 runs (32 atoms, 16 k-points, light settings): from 11 s to 73 s (spin-polarised) on 4 vCPUs, summing to 2.9 min.", "r²SCAN relaxation (32 atoms, 3×3×3 k-mesh, spin-polarised, 7 steps): 1.7 min on 16 vCPUs (Intel Xeon).", "r²SCAN single point with band energies, 3 runs (32 atoms, spin-polarised): from 70 s (96 k-points, bands at 27 k-points) to 90 s (16 k-points, bands at 14 k-points) on 16 vCPUs (Intel Xeon), summing to 4.0 min.", "r²SCAN+SOC single point with band energies, 2 runs (32 atoms, 16 k-points): 4.0 min (bands at 14 k-points) and 55 min (with a search for the band edges over many further k-points) on 16 vCPUs (Intel Xeon).", "Together these used 24 vCPU-hours."]}}